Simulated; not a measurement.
{"formula": "K3UCl7", "space_group": "Cm", "property": "refractive index and optical absorption", "method": {"name": "r²SCAN+U by independent particles, moved to HSE06's gap, without excitons, local fields, phonons or spin–orbit coupling", "program": "dft", "known_error": "We have no test on magnets, and in our tests on 54 other crystals with direct gaps over 1.2 eV, it missed the refractive index measured below the gap by 3% on average."}, "notes": ["In a magnet one shift for all transitions is crude, and those within an ion's own shell, which colour many such crystals, are missing. Its magnetic order, with its orbitals, has less symmetry than the given structure, and so adds to any difference between polarisations. Domains, or warmth, would average that part out. With uranium, spin–orbit coupling could lower the edge by anything from almost nothing to about 1.2 eV, and no value from this spectrum is corrected for that. If p, d or f levels of uranium form a band edge, spin–orbit coupling mixes them, which can brighten a weak or forbidden transition, though not one that parity forbids, and can shrink the spread between polarisations. r²SCAN+U misplaces the f levels of uranium, so the transitions from or to them are unreliable.", "Spin–orbit coupling, which is left out, splits a partly filled f shell, and may change the gap and this spectrum markedly.", "The onsets share the error of HSE06's gap. We have no test on such magnets, and in our tests on four magnetic dioxides of actinides HSE06 missed the measured gap by 0.3 eV on average.", "Coordinates of k are in the reciprocal axes of the conventional cell.", "The remaining notes are on the crystal's structure and ground state.", "The ground state's moments on uranium are the spins alone, without the orbital moments that spin–orbit coupling brings. The real moments on uranium, and their order, may be quite different, or they may vanish.", "In our tests on UO₂, CeO₂ and CeF₃, the gap in r²SCAN+U was about 1 to 3 eV too narrow (against the measured gaps in Chen and Kaltsoyannis, J. Phys. Chem. C 126, 11426, 2022; Lukens et al., Chemical Science, 2023; and Itoh et al., Journal of Luminescence, 2009).", "With spin–orbit coupling a gap in r²SCAN+U is usually too narrow, so it needn't be nearer the real one than the gap without.", "r²SCAN+U can choose the wrong magnetic order, or give one to a crystal that really has none."], "caution": "The crystal's structure or ground state is in some doubt; see the notes after the results.", "values": {"refractive_index_at_long_wavelengths": 1.64, "electronic_permittivity": 2.69, "refractive_index_at_589_nm": 1.67, "refractive_index_at_589_nm_by_polarisation": {"along a": 1.65, "perpendicular to the ab plane": 1.68, "along b": 1.68}, "birefringence_at_long_wavelengths": 0.026, "birefringence_at_589_nm": 0.032, "abbe_number": 32, "onset_of_direct_absorption_at_1_per_μm_eV": 3.46, "onset_above_band_gap_eV": 0.23, "onset_of_direct_absorption_at_10_per_μm_eV": 5.49, "direct_absorption_at_589_nm_per_μm": 0, "efficiency_of_an_ideal_solar_cell_0.5_μm_thick_by_direct_absorption_percent": 0.9}, "structure": {"cell": {"a": 10.627, "b": 9.954, "c": 8.126, "beta": 125.89}, "sites": [["K", "2a", 0, 0, 0], ["K", "4b", -0.0058, 0.2732, 0.4123], ["U", "2a", 0.447, 0, 0.8599], ["Cl", "2a", 0.1425, 0, 0.4824], ["Cl", "2a", 0.302, 0, 0.0385], ["Cl", "2a", 0.6309, 0, 0.739], ["Cl", "4b", 0.1428, 0.3294, 0.1696], ["Cl", "4b", 0.3783, 0.2521, 0.7003]], "relaxed_in": "r²SCAN+U (U = 1 eV on uranium)", "starting_structure": "a calculated one from the Alexandria database"}, "ground_state": {"method": "r²SCAN+U", "program": "dft", "energy_above_hull_meV_per_atom": 29, "magnetic_order": "ferromagnetic", "kind_of_order_is_decided_in_this_method": false}, "notes_on_the_results": {"notes": ["Every transition is moved up by 1.47 eV, which makes the least direct gap 3.24 eV, as in HSE06. That is also its band gap, to within 0.02 eV.", "The transition across r²SCAN+U's least direct gap, at a point near k = (0.55, 0, −0.72), is forbidden or nearly so: its Kane energy 2|p|²/m is under 0.01 eV. No transition at that point up to 3.0 eV higher has a mean Kane energy of 1 eV.", "Some polarisation reaches 1 per μm at 3.36 eV, and at 4.63 eV all of them do, a spread of 1.27 eV. The first polarisation lies nearly perpendicular to the ab plane and the last at 14° from c, 52° apart. In between, the strongest absorption falls back to 0.15 per μm, at 3.55 eV.", "Up to 10 eV, the mean ε₂, smoothed by 0.1 eV, has 5 peaks, of which the lowest in energy and the most prominent are 0.35 at 4.3 eV, 1.5 at 6.1 eV, 1.2 at 7.5 eV and 1.8 at 8.0 eV.", "The remaining notes are on the crystal's structure and ground state.", "The magnetic order is undecided, since the lowest states are too close to rank with confidence. The spins lie 7.3 Å or more apart and hardly couple, so they would be paramagnetic at all but the lowest temperatures."]}, "run_times": {"this_property": ["HSE06 single point with band energies, 2 runs (11 atoms, 3×3×3 k-mesh, bands at 9 k-points, spin-polarised): 15 to 33 min each on 16 vCPUs (Intel Xeon).", "PBEsol+U single point, 3 runs (11 atoms, 8 k-points, spin-polarised): 23 to 65 s each on 4 vCPUs (Intel Xeon), summing to 2.4 min.", "PBEsol+U search for the lowest filling of the orbitals (11 atoms, 8 k-points, spin-polarised, light settings): 2.4 min on 4 vCPUs (Intel Xeon).", "r²SCAN+U single point with independent-particle optics, 2 runs (11 atoms, 150 k-points, spin-polarised): 2.4 min (1 k-point for the optics, 34 empty bands) and 17 min (73 empty bands, k·p interpolation between the k-points) on 16 vCPUs (Intel Xeon).", "Together these used 18 vCPU-hours."]}}